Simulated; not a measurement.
{"formula": "LaScAg2Sn2", "space_group": "P3m1", "property": "orbital make-up of the electronic states", "method": {"name": "r²SCAN, with Löwdin's projections of the states", "program": "our DFT code", "known_error": "In our tests on 61 crystals, our DFT code and VASP agreed within 0.05 eV on a centre and 1 point on a share nine times in ten, but another choice of orbitals often changes a share by 10 to 60% of itself, and typically moves a centre by 0.1 eV, or by 0.3 for an early metal's d and 0.7 for a metal's p."}, "notes": ["Our DFT code projects the states on free atoms' orbitals, made orthogonal by Löwdin's method, and our own script averages over energy, so counts and shares are approximate.", "A shell's centre is the mean energy of the middle 80% of its filled states, over all its element's atoms, and its marks are the means around their 10% and 90% points. Its count includes its share of the bonds, so a formally empty shell has one too.", "Energies are from the Fermi level, and states are counted down to −12 eV, or −17 for La 5d, Sc 3d, Sn 5s and Sn 5p. A shell may have gaps between its marks, so its centre is a mean and needn't be a level. Weight in a distant band can pull a mark far out, and the centre too.", "Densities of states are of both spins, and are converged to about 5%, except beside narrow peaks and in dips. Those at the Fermi level are averaged over about 0.1 eV, so beside a steep edge they take in its tail.", "The rest of the states lies in shells that aren't named, such as most elements' outer s, or in no orbital, as between the atoms. Most metals' empty p shells aren't projected on, so their neighbours' counts and shares take in part of that weight.", "The d shells of La and Sc are wide enough to take in part of the neighbours' states, so their weight in the filled states and at the Fermi level can be too high.", "The f shell of La is empty in the free atom, so its count is mixed in from other states, and its weight in the filled states and at the Fermi level depends much on the projection.", "These states are calculated without spin–orbit coupling, which would split Sn 5p."], "values": {"filled_shells": {"La 5d": {"electrons_per_atom": 2.2, "centre_eV": -2.23, "lower_mark_eV": -6.6, "upper_mark_eV": -0.6}, "La 4f": {"electrons_per_atom": 0.1, "centre_eV": -1.71, "lower_mark_eV": -5.2, "upper_mark_eV": -0.5}, "Sc 3d": {"electrons_per_atom": 1.8, "centre_eV": -1.98, "lower_mark_eV": -5.9, "upper_mark_eV": -0.5}, "Ag 4d": {"electrons_per_atom": 9.7, "centre_eV": -5.47, "lower_mark_eV": -6.0, "upper_mark_eV": -4.6}, "Sn 5s": {"electrons_per_atom": 1.4, "centre_eV": -7.81, "lower_mark_eV": -8.9, "upper_mark_eV": -3.8}, "Sn 5p": {"electrons_per_atom": 3.3, "centre_eV": -2.45, "lower_mark_eV": -5.5, "upper_mark_eV": -0.9}}, "states_at_the_fermi_level_per_eV_per_atom": 0.18, "mean_states_per_eV_per_atom_in_ranges_from_the_fermi_level": {"−1.5 to 0 eV": 0.53, "−0.3 to 0 eV": 0.15, "0 to 0.3 eV": 0.37, "0 to 1.5 eV": 0.88}, "shares_at_the_fermi_level_percent": {"Sc 3d": 39, "La 5d": 27, "Sn 5p": 16, "Ag 4d": 6, "La 4f": 2, "Sn 5s": 1, "the rest": 9}, "states_at_the_fermi_level_per_eV_per_atom_of_its_element": {"La 5d": 0.3, "La 4f": 0.023, "Sc 3d": 0.43, "Ag 4d": 0.031, "Sn 5s": 0.005, "Sn 5p": 0.088}}, "structure": {"cell": {"a": 4.686, "c": 7.623}, "sites": [["La", "1a", 0, 0, 0], ["Sc", "1a", 0, 0, 0.4952], ["Ag", "1b", "1/3", "2/3", 0.3303], ["Ag", "1c", "2/3", "1/3", 0.7398], ["Sn", "1b", "1/3", "2/3", 0.706], ["Sn", "1c", "2/3", "1/3", 0.2406]], "relaxed_in": "r²SCAN", "starting_structure": "a calculated one from the Open Quantum Materials Database"}, "ground_state": {"method": "r²SCAN", "program": "our DFT code", "energy_above_hull_meV_per_atom": 6, "magnetic_order": "none"}, "notes_on_the_results": {"notes": ["Within 1.5 eV of the Fermi level the density of states, per eV and atom and averaged over about 0.1 eV, is highest (2.12) at +1.40 eV. Within 1.5 eV of the Fermi level it is lowest (0.14) at −0.15 eV."]}, "run_times": {"this_property": ["Our DFT code, r²SCAN single point with density of states (6 atoms, 405 k-points, 2,304-point k-mesh for the density of states): 24 s on 16 vCPUs (AMD EPYC)."]}}